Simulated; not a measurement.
{"formula": "YMg30CrO32", "space_group": "P4/mmm", "property": "magnetic ground state among collinear orders", "method": {"name": "r²SCAN+U (U = 1 eV on Cr)", "program": "dft", "known_error": "On oxides and halides with a U in our tests, it told rightly whether a magnet has a net moment or is an antiferromagnet in 158 of 184, missed measured ordered moments by 0.3 μB on average, and gave an order to 10 of 11 that really have none. Its competing phases and elements may have used any of our builds. Put on one zero, their energies agreed within 0.13 meV per atom in nine of ten, but about one magnetic run in fifty ended in another state."}, "notes": ["The moments are spins alone, and a site's is that within a sphere whose radius is about 0.4 of its atom's shortest bond.", "A label such as O2 counts that element's sites, in the structure's order.", "The polarisation is averaged over about 0.1 eV.", "Moments that are too large can reverse the polarisation's sign, as they do in iron."], "caution": "Some of these results are doubtful; see the notes after them.", "values": {"magnetic_order": "ferromagnetic", "kind_of_order_is_decided_in_this_method": false, "net_moment_μB_per_formula_unit": 4.99, "magnetisation_T": 0.094, "site_moments_μB": {"Cr": 3.82, "O2": 0.03}, "list_of_orders": [{"order": "spins opposed in 1/3 of the Cr–Cr pairs at 8.51 Å", "energy_meV_per_magnetic_atom": -0.1}, {"order": "parallel spins", "energy_meV_per_magnetic_atom": 0}, {"order": "spins opposed in 2/3 of the Cr–Cr pairs at 8.51 Å", "energy_meV_per_magnetic_atom": 0.4}, {"order": "spins opposed in all of the Cr–Cr pairs at 8.51 Å", "energy_meV_per_magnetic_atom": 0.9}]}, "structure": {"cell": {"a": 8.507, "c": 8.506}, "sites": [["Y", "1a", 0, 0, 0], ["Mg", "1b", 0, 0, 0.5], ["Mg", "1d", 0.5, 0.5, 0.5], ["Mg", "2e", 0, 0.5, 0.5], ["Mg", "2f", 0, 0.5, 0], ["Mg", "4j", 0.258, 0.258, 0], ["Mg", "4k", 0.2516, 0.2516, 0.5], ["Mg", "8s", 0.2573, 0, 0.256], ["Mg", "8t", 0.2522, 0.5, 0.2502], ["Cr", "1c", 0.5, 0.5, 0], ["O", "2g", 0, 0, 0.2596], ["O", "2h", 0.5, 0.5, 0.2674], ["O", "4i", 0, 0.5, 0.2543], ["O", "4l", 0.2576, 0, 0], ["O", "4m", 0.2502, 0, 0.5], ["O", "4n", 0.2344, 0.5, 0], ["O", "4o", 0.2472, 0.5, 0.5], ["O", "8r", 0.2494, 0.2494, 0.2497]], "relaxed_in": "r²SCAN+U (U = 1 eV on Cr)", "starting_structure": "a calculated one from the Materials Project"}, "ground_state": {"method": "r²SCAN+U", "program": "dft", "energy_above_hull_meV_per_atom": 81}, "notes_on_the_results": {"notes": ["By their coarse meshes of k-points, the list's energies can be several meV off.", "The lowest calculated mixture of competing phases rests on the fitted energy of Cr, with which that metal's compounds are usually off by 0.1 eV for each of its atoms, and seldom by over 0.3. Alloys and other metal-rich compounds of Cr are left out in r²SCAN+U, and one of them might lower the mixture.", "The magnetic order is undecided, since the lowest states are too close to rank with confidence. One of them has opposed spins and no net moment, and the values are for another. The spins lie 8.5 Å or more apart and hardly couple, so they would be paramagnetic at all but the lowest temperatures.", "This is the lowest state found from eight collinear starts. The list's distances and energies, per Cr, are from rougher runs with fewer k-points, on the structure relaxed from parallel spins. With the full k-points, and relaxed only where that promised a gain, the best other state lies 1.2 meV per Cr higher.", "The electrons with a U may settle in several states, and this is the lowest that a search found in this cell.", "The ground state's Fermi level lies about 0.3 eV above a gap of about 1.3 eV, with 2 electrons between them for every 64 atoms. It isn't a half-metal: the minority spin has a gap of 5.42 eV, but the Fermi level lies 0.15 eV above it.", "The crystal comes out as a metal with its U, which suits insulators: a U favours moments, and an order of charges or orbitals that would open a gap can be missed."]}}